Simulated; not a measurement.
{"formula": "ZnC2O4·2H2O", "space_group": "C2/c", "property": "Bader charges", "method": {"name": "r²SCAN+rVV10, with Bader's analysis of the density", "program": "our DFT code", "known_error": "In our tests on over 100 crystals, our DFT code's and VASP's mean charges of an element differed by 0.01 e in the median, and by about 0.3 e at most, in perchlorates, where our DFT code's match a calculation with all the electrons."}, "notes": ["A Bader charge is not an oxidation state: in a salt it's usually smaller, and in an alloy it also counts how the atoms share the space.", "Our own script averages the atoms' charges, and gives any maximum of the density on a bond between two like atoms of a non-metal or metalloid to those atoms.", "The remaining notes are on the crystal's structure and ground state.", "The gap in r²SCAN+rVV10 is typically 20 to 30% too narrow, by our tests."], "caution": "The crystal's structure or ground state is in some doubt; see the notes after the results.", "structure": {"cell": {"a": 11.032, "b": 5.413, "c": 9.4, "beta": 124.39}, "sites": [["Zn", "4e", 0, 0.0595, 0.25], ["H", "8f", 0.1687, 0.1533, 0.1446], ["H", "8f", 0.2309, 0.378, 0.6525], ["C", "8f", 0.0511, 0.4388, 0.8502], ["O", "8f", 0.0886, 0.2325, 0.9233], ["O", "8f", 0.0884, 0.3548, 0.4242], ["O", "8f", 0.1854, 0.052, 0.2404]], "relaxed_in": "r²SCAN+rVV10", "starting_structure": "a measured one from the Crystallography Open Database"}, "values": {"mean_charges_e": {"Zn": 1.43, "H": 0.64, "C": 1.75, "O": -1.25}, "mean_basin_volumes_Å3": {"Zn": 8.9, "H": 1.7, "C": 5.0, "O": 15.0}}, "ground_state": {"method": "r²SCAN+rVV10", "program": "our DFT code", "energy_above_hull_meV_per_atom": 36, "magnetic_order": "none"}, "notes_on_the_results": {"notes": ["The remaining notes are on the crystal's structure and ground state.", "Its volume ends 7% smaller and its cell's a ends 6% shorter than in the measured structure from which it began. The calculation leaves out thermal and zero-point expansion."]}, "run_times": {"this_property": ["Our DFT code, r²SCAN+rVV10 single point with Bader charges (26 atoms, 196 k-points): 13 s on 16 vCPUs (AMD EPYC)."]}}